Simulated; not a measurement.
{"formula": "Co3Pt4Cu", "space_group": "P4/mmm", "property": "magnetic moments under pressure", "method": {"name": "r²SCAN, from cells of slightly less and more volume with the shape and atoms relaxed, at 0 K", "program": "dft", "known_error": "In our tests of r²SCAN on three strongly magnetic metals, the net moment's fall with pressure was within 12% of the measured one in two of them, but three times too small in YFe₂, and in 29 crystals whose d ln m/d ln V was 1 or more, another meta-GGA found no magnetic order in half, and typically differed by a factor of two in the rest."}, "notes": ["The values leave out spin–orbit coupling.", "The remaining notes are on the crystal's structure and ground state.", "r²SCAN can give a metal moments that are too large, or that the real one lacks, and can choose the wrong order."], "structure": {"cell": {"a": 2.697, "c": 14.703}, "sites": [["Co", "1a", 0, 0, 0], ["Co", "2g", 0, 0, 0.252], ["Pt", "2h", 0.5, 0.5, 0.1252], ["Pt", "2h", 0.5, 0.5, 0.3738], ["Cu", "1b", 0, 0, 0.5]], "relaxed_in": "r²SCAN", "starting_structure": "a calculated one, made by putting other elements into a structure from the Materials Project or the Crystallography Open Database and relaxing it with the learned potential PET-OMat"}, "values": {"log_moment_slope_with_log_volume": 0.22, "hydrostatic_bulk_modulus_GPa": 227}, "ground_state": {"method": "r²SCAN", "program": "dft", "energy_above_hull_meV_per_atom": 0, "magnetic_order": "ferromagnetic"}, "notes_on_the_results": {"notes": ["With 2% less and more volume (steps of 0.02 in ln V), and the shape and atoms relaxed, in the same magnetic order, the pressure changes by +4.79 and −4.31 GPa, which is a bulk modulus of 227 GPa. Each 1% of volume changes a by 0.29% and c by 0.41%.", "The integral of the spin density's size, which is 1.09 μB per atom, changes by −0.46% when squeezed and by +0.41% when stretched, so d ln m/d ln V is 0.22. The net moment changes by −0.019 and +0.016 μB per formula unit."]}, "run_times": {"this_property": ["r²SCAN relaxation in a fixed cell, 7 runs (8 atoms, 800 k-points, spin-polarised): from 17 s (2 steps) to 41 s (3 steps) on 16 vCPUs, summing to 2.9 min."]}}